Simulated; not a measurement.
{"material": "amorphous Co₇₃B₂₇", "nominal_atomic_percent": {"B": 27.0, "Co": 73.0}, "how_its_cells_were_made": "The learned potential PET-OMat-S 1.0 cooled 4 melts of about 100 atoms (starting temperature 2300 to 2800 K) at 64 to 76 K/ps, with its pressure corrected to DFT's, to 45% of their starting temperature, and then to 300 K in a few ps. VASP, in r²SCAN at one k-point, with collinear spin from a ferromagnetic start, then relaxed each glass's atoms and volume at 0 K. So fast a quench leaves more disorder than a real glass has, and the composition may really crystallise or unmix.", "cell": "Number 4 of 4. One cell's values scatter about the glass's.", "atoms_in_the_cell": {"B": 27, "Co": 73}, "structure": {"method": "A learned potential's quench, relaxed in r²SCAN by VASP.", "cubic_cell_side_angstrom": 9.784, "positions_angstrom": {"B": [[7.99, 3.1, 8.34], [2.66, 2.37, 3.14], [5.61, 4.75, 1.47], [8.26, 3.11, 6.42], [0.28, 9.56, 5.27], [5.2, 9.75, 1.74], [3.4, 6.99, 5.62], [1.35, 2.68, 5.88], [0.51, 2.51, 1.64], [1.98, 7.29, 4.39], [3.59, 0.21, 5.62], [7.37, 8.04, 1.26], [7.33, 6.05, 8.85], [8.59, 9.33, 6.28], [4.47, 4.62, 7.36], [6.06, 3.03, 3.83], [3.55, 5.23, 5.9], [4.15, 8.49, 2.37], [3.01, 5.76, 1.58], [0.14, 0.74, 3.75], [4.65, 7.66, 8.55], [4.56, 3.74, 0.58], [0.32, 7.39, 2.01], [2.28, 2.73, 8.74], [8.74, 5.13, 3.86], [9.55, 6.03, 6.58], [3.35, 1.18, 9.05]], "Co": [[9.4, 1.69, 5.49], [2.86, 4.7, 9.51], [2.68, 3.66, 4.72], [7.61, 5.7, 5.37], [6.42, 4.19, 9.21], [8.33, 7.37, 7.47], [6.87, 3.12, 1.68], [6.48, 1.76, 8.88], [4.96, 1.16, 6.99], [7.06, 7.92, 5.49], [3.81, 0.74, 3.0], [2.91, 7.21, 9.75], [0.81, 5.36, 8.26], [8.61, 1.63, 2.47], [1.61, 6.05, 5.92], [6.21, 3.42, 6.96], [3.7, 8.4, 4.23], [5.04, 1.74, 0.91], [2.46, 4.0, 7.15], [0.87, 3.56, 0.12], [6.75, 7.93, 9.03], [9.5, 7.57, 5.35], [5.03, 9.71, 8.99], [0.77, 8.62, 3.54], [4.45, 3.56, 2.71], [5.61, 9.65, 4.93], [8.24, 1.27, 7.51], [2.77, 9.09, 8.24], [2.44, 7.51, 2.3], [4.87, 5.83, 9.59], [1.2, 1.08, 9.43], [6.76, 9.38, 7.25], [0.87, 7.64, 7.99], [0.74, 5.91, 3.46], [2.86, 2.4, 0.98], [8.98, 9.17, 1.8], [6.97, 0.21, 0.85], [6.65, 5.06, 3.26], [5.2, 7.98, 0.8], [0.56, 0.2, 7.26], [6.21, 8.38, 3.0], [8.85, 9.34, 9.07], [0.61, 2.85, 3.66], [3.31, 6.4, 7.61], [5.92, 6.14, 7.28], [8.92, 7.14, 0.19], [2.61, 1.54, 7.08], [7.01, 6.07, 1.11], [1.04, 5.91, 0.87], [8.76, 1.98, 0.11], [1.08, 8.61, 0.46], [5.22, 4.4, 5.12], [3.19, 5.73, 3.88], [1.99, 4.18, 2.24], [3.2, 9.58, 0.86], [4.78, 6.37, 2.37], [6.87, 1.66, 5.49], [9.11, 4.22, 2.1], [8.7, 4.68, 9.68], [5.32, 6.7, 4.76], [4.31, 2.95, 8.54], [0.04, 4.26, 5.58], [2.04, 8.62, 5.96], [8.16, 9.55, 4.19], [8.32, 7.09, 3.06], [4.45, 2.07, 4.84], [8.01, 3.28, 4.22], [1.36, 0.83, 2.18], [8.2, 4.87, 7.45], [6.34, 1.18, 3.08], [4.55, 8.36, 6.65], [0.27, 2.83, 7.68], [1.97, 1.09, 4.73]]}}, "density": {"method": "The volume that VASP's r²SCAN gave after the learned potential's quench.", "known_error": "Against 31 measured amorphous metals it was 3% high on average, and its root-mean-square error in a change was 9%.", "g_per_cm3": 8.15}}